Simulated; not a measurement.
{"formula": "ZrCoRhSn", "space_group": "F-43m", "property": "magnetic ground state among collinear orders", "method": {"name": "r²SCAN", "program": "dft", "known_error": "On metals of V to Ni other than oxides and halides in our tests, it told rightly whether a magnet has a net moment or is an antiferromagnet in 82 of 96, made strong magnets' net moments 14% too large on average, and gave moments to 13 of 22 that have no magnetic order. Its competing phases and elements may have used any of our builds. Put on one zero, their energies agreed within 0.13 meV per atom in nine of ten, but about one magnetic run in fifty ended in another state."}, "notes": ["The moments are spins alone, and a site's is that within a sphere whose radius is about 0.4 of its atom's shortest bond.", "The values with spin–orbit coupling rest on a further run, with no atom moved and the spins started along c. All the others leave it out.", "The polarisation is averaged over about 0.1 eV.", "r²SCAN puts the magnetic metals Cr, Fe and Co too low in energy beside many of their compounds, so one that has been made can seem unstable, most of all where that element is among its competing phases.", "r²SCAN can give a metal moments that are too large, or that the real one lacks, and can choose the wrong order."], "caution": "Some of these results are doubtful; see the notes after them.", "values": {"magnetic_order": "ferromagnetic", "kind_of_order_is_decided_in_this_method": true, "net_moment_μB_per_formula_unit": 2.0, "magnetisation_T": 0.35, "site_moments_μB": {"Co": 1.68, "Rh": 0.39, "Sn": 0.03}, "spin_polarisation_at_fermi_level_percent": 100, "whole_band_gap_of_the_insulating_spin_eV": 0.69, "with_spin_orbit": {"sizes_of_spin_moments_μB": {"Co": 1.68, "Rh": 0.38}, "net_spin_moment_μB_per_formula_unit": 2.0}, "without_it_on_the_same_k_points": {"sizes_of_spin_moments_μB": {"Co": 1.68, "Rh": 0.39}, "net_spin_moment_μB_per_formula_unit": 2.0}, "list_of_orders": [{"order": "parallel spins", "energy_meV_per_magnetic_atom": 0}, {"order": "spins opposed in 1/4 of the Co–Co pairs at 4.53 Å and half at 6.41 Å", "energy_meV_per_magnetic_atom": 18.0}, {"order": "spins opposed in half of the Co–Co pairs at 4.53 Å and all at 6.41 Å", "energy_meV_per_magnetic_atom": 27}, {"order": "spins opposed in 2/3 of the Co–Co pairs at 4.53 Å and none at 6.41 Å", "energy_meV_per_magnetic_atom": 30}]}, "structure": {"cell": {"a": 6.411}, "sites": [["Zr", "4a", 0, 0, 0], ["Co", "4c", 0.25, 0.25, 0.25], ["Rh", "4d", 0.75, 0.75, 0.75], ["Sn", "4b", 0.5, 0.5, 0.5]], "relaxed_in": "r²SCAN", "starting_structure": "a calculated one from the Open Quantum Materials Database"}, "ground_state": {"method": "r²SCAN", "program": "dft", "energy_above_hull_meV_per_atom": 6}, "notes_on_the_results": {"notes": ["By their coarse meshes of k-points, the list's energies can be several meV off.", "This is the lowest state found from seven collinear starts. The list's distances and energies, per Co, are from rougher runs with fewer k-points, on the structure relaxed from parallel spins. With the two compared states relaxed and with the full k-points, the best other state of short period (spins opposed in half of the pairs at 4.53 Å and all at 6.41 Å) lies 28 meV per Co higher. An order that turns over less often, as with two layers up and two down, or unevenly, as with one spin in four, lies closer to parallel spins, at +19.1 meV per Co with the full k-points, but isn't counted as the best other state. The list leaves out further states, from +32 up.", "It is a half-metal, with its gap in the minority spin."]}}